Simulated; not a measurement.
{"formula": "Sr8SbP4", "space_group": "C2/m", "property": "electric field gradients and quadrupole couplings", "method": {"name": "r²SCAN+rVV10", "program": "dft", "known_error": "In our tests on 74 crystals, none a known magnet or with a U, 83 quadrupole couplings lay typically 10% from the measured ones, but small ones can be far off, and in four salts with nearly degenerate d orbitals Fe's Mössbauer splittings were mostly 1.6 to 3 times too large."}, "notes": ["The gradients are for atoms at rest. Vzz is the tensor's principal value of largest size. A coupling is the size of eQVzz/h, for the isotope's tabulated quadrupole moment Q (Stone, IAEA, INDC(NDS)-0833, 2021). A site's number counts its element's sites in the structure's order.", "Spin–orbit coupling is left out, which can move the gradients at and beside Sb. In our tests it moved some heavy elements' by next to nothing, and Bi's in Bi₂Se₃ by over half.", "The gradients are those of the magnetic state, whose order, uneven filling of the orbitals or slight distortion can give a site a gradient or an asymmetry that the structure's symmetry forbids. Where it makes a site's atoms differ, the largest is given. An NQR line leaves out the hyperfine field of that order, which would split it."], "caution": "Some of these results are doubtful; see the notes after them.", "structure": {"cell": {"a": 15.273, "b": 8.958, "c": 10.704, "beta": 133.61}, "sites": [["Sr", "4i", 0.0061, 0, 0.6928], ["Sr", "4i", 0.473, 0, 0.6612], ["Sr", "8j", 0.2324, 0.2262, 0.1661], ["Sb", "2a", 0, 0, 0], ["P", "4h", 0, 0.2561, 0.5], ["P", "4i", 0.281, 0, 0.001]], "relaxed_in": "r²SCAN+rVV10", "starting_structure": "a calculated one from the Alexandria database"}, "values": {"sites": {"Sr1": {"Vzz_1e21_V_per_m2": -4.86, "asymmetry": 0.54, "isotope": "87Sr", "quadrupole_coupling_size_MHz": 35.9, "highest_NQR_line_MHz": 5.83}, "Sr2": {"Vzz_1e21_V_per_m2": 5.23, "asymmetry": 0.39, "isotope": "87Sr", "quadrupole_coupling_size_MHz": 38.6, "highest_NQR_line_MHz": 6.35}, "Sr3": {"Vzz_1e21_V_per_m2": -5.22, "asymmetry": 0.91, "isotope": "87Sr", "quadrupole_coupling_size_MHz": 38.5, "highest_NQR_line_MHz": 5.96}, "Sb": {"Vzz_1e21_V_per_m2": -18.6, "asymmetry": 0.21, "Vzz_axis": "along a", "isotope": "121Sb", "quadrupole_coupling_size_MHz": 244, "highest_NQR_line_MHz": 72.6}, "P1": {"Vzz_1e21_V_per_m2": 2.99, "asymmetry": 0.07}, "P2": {"Vzz_1e21_V_per_m2": 1.77, "asymmetry": 0.19}}}, "ground_state": {"method": "r²SCAN+rVV10", "program": "dft", "energy_above_hull_meV_per_atom": 138, "magnetic_order": "ferromagnetic", "kind_of_order_is_decided_in_this_method": false}, "notes_on_the_results": {"notes": ["By Löwdin's projections, Sb's p orbital along the axis of Vzz holds 1.42 electrons, and the two across it 1.35 each on average. These counts move charge from anions to cations, so they compare only between sites with like neighbours, and to about 0.03 electron. In our tests an imbalance of under 0.2 electron followed the gradient poorly.", "At Sr1, Sr2, Sr3, P1 and P2, a coarser mesh of k-points may change the gradient by up to a quarter, or by 0.04 × 10²¹ V/m² where it is small.", "Where the asymmetry is near 1, Vzz's sign and axis say little.", "The remaining notes are on the crystal's structure and ground state.", "The magnetic order is undecided, since no order with opposed spins was tried. DFT often gives a metal weak moments that the real one lacks, so this one's may not be real."]}, "run_times": {"this_property": ["r²SCAN+rVV10 single point with electric field gradients, 2 runs (13 atoms, spin-polarised): 1.9 min (192 k-points) and 2.3 min (360 k-points) on 16 vCPUs.", "r²SCAN+rVV10 single point (13 atoms, 192 k-points, spin-polarised): 82 s on 16 vCPUs (AMD EPYC).", "Together these used 89 vCPU-minutes."]}}